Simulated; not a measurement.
{"formula": "CeUH2Cl4", "space_group": "P-6m2", "property": "electric field gradients and quadrupole couplings", "method": {"name": "r²SCAN+rVV10", "program": "dft", "known_error": "In our tests on 74 crystals, none a known magnet or with a U, 83 quadrupole couplings lay typically 10% from the measured ones, but small ones can be far off, and in four salts with nearly degenerate d orbitals Fe's Mössbauer splittings were mostly 1.6 to 3 times too large."}, "notes": ["The gradients are for atoms at rest. Vzz is the tensor's principal value of largest size. A coupling is the size of eQVzz/h, for the isotope's tabulated quadrupole moment Q (Stone, IAEA, INDC(NDS)-0833, 2021). A site's number counts its element's sites in the structure's order.", "Spin–orbit coupling is left out, which can move the gradients at and beside Ce and U. In our tests it moved some heavy elements' by next to nothing, and Bi's in Bi₂Se₃ by over half.", "The gradients are those of the magnetic state, whose order, uneven filling of the orbitals or slight distortion can give a site a gradient or an asymmetry that the structure's symmetry forbids. Where it makes a site's atoms differ, the largest is given. An NQR line leaves out the hyperfine field of that order, which would split it.", "Our tests had no ²H.", "The remaining notes are on the crystal's structure and ground state.", "r²SCAN leaves the 4f electron of trivalent Ce at the Fermi level, which can make an insulator a metal. A partly filled 4f shell has several states in r²SCAN, and a calculation can end in one that is up to 0.1 eV per atom above the lowest.", "A partly filled 5f shell has several states in r²SCAN, and a calculation can end in one that is up to 0.1 eV per atom above the lowest, with another gap and another ranking of the magnetic orders. In our tests, r²SCAN's volumes for metals with moments on uranium ran from 4% too small to 7% too large.", "r²SCAN puts the filled 5f levels of uranium too high and the empty ones too low, so the real gap may be much wider than r²SCAN's, as it was by 1.5 to 2 eV in our tests of three dioxides.", "The ground state's two gaps alone don't show whether spin–orbit coupling has inverted the bands.", "r²SCAN+rVV10 can choose the wrong magnetic order, or give one to a crystal that really has none."], "caution": "Some of these results are doubtful; see the notes after them.", "structure": {"cell": {"a": 3.942, "c": 12.875}, "sites": [["Ce", "1a", 0, 0, 0], ["U", "1b", 0, 0, 0.5], ["H", "1c", "1/3", "2/3", 0], ["H", "1f", "2/3", "1/3", 0.5], ["Cl", "2h", "1/3", "2/3", 0.3621], ["Cl", "2i", "2/3", "1/3", 0.1386]], "relaxed_in": "r²SCAN+rVV10", "starting_structure": "a calculated one from the Open Quantum Materials Database"}, "values": {"sites": {"Ce": {"Vzz_1e21_V_per_m2": null}, "U": {"Vzz_1e21_V_per_m2": null}, "H1": {"Vzz_1e21_V_per_m2": -0.46, "asymmetry": 0.01, "isotope": "2H", "quadrupole_coupling_size_MHz": 0.031, "highest_NQR_line_MHz": 0.024}, "H2": {"Vzz_1e21_V_per_m2": -0.44, "asymmetry": 0.1, "isotope": "2H", "quadrupole_coupling_size_MHz": 0.031, "highest_NQR_line_MHz": 0.024}, "Cl1": {"Vzz_1e21_V_per_m2": -0.26, "asymmetry": 0.37, "Vzz_axis": "along c", "isotope": "35Cl", "quadrupole_coupling_size_MHz": 0.521, "highest_NQR_line_MHz": 0.266}, "Cl2": {"Vzz_1e21_V_per_m2": 0.194, "asymmetry": 0.82, "Vzz_axis": "at 87° to its shortest bond (to Ce)", "isotope": "35Cl", "quadrupole_coupling_size_MHz": 0.383, "highest_NQR_line_MHz": 0.212}}}, "ground_state": {"method": "r²SCAN+rVV10", "program": "dft", "energy_above_hull_meV_per_atom": 37, "magnetic_order": "antiferromagnetic"}, "notes_on_the_results": {"notes": ["In 10²¹ V/m², Vzz comes out as +12.0 (asymmetry 0.06) at Ce and +23.0 (asymmetry 0.08) at U. That isn't given as a value, since the f shell may be partly filled, and this calculation can't be relied on for which of its orbitals are filled.", "By Löwdin's projections, Cl1's p orbital along the axis of Vzz holds 1.78 electrons, and the two across it 1.77 each on average; Cl2's p orbital along the axis of Vzz holds 1.80 electrons, and the two across it 1.80 each on average. These counts move charge from anions to cations, so they compare only between sites with like neighbours, and to about 0.03 electron. In our tests an imbalance of under 0.2 electron followed the gradient poorly.", "Where the asymmetry is near 1, Vzz's sign and axis say little.", "The remaining notes are on the crystal's structure and ground state.", "The ground state's moments on uranium are the spins alone, without the orbital moments that spin–orbit coupling brings. The real moments on uranium, and their order, may be quite different, and in many such metals they vanish.", "In its magnetic order, a distortion strains the crystal by up to 0.2% and shifts atoms by up to 0.01 Å, which is averaged out in the structure that is given."]}, "run_times": {"this_property": ["r²SCAN+rVV10 single point with electric field gradients, 2 runs (16 atoms, spin-polarised): 48 s (270 k-points) and 1.7 min (576 k-points) on 16 vCPUs (AMD EPYC).", "r²SCAN+rVV10 single point (16 atoms, 270 k-points, spin-polarised): 93 s on 16 vCPUs (Intel Xeon).", "Together these used 65 vCPU-minutes."]}}